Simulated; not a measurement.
{"formula": "Ag4TeSe", "space_group": "C2/c", "property": "electric field gradients and quadrupole couplings", "method": {"name": "r²SCAN", "program": "dft", "known_error": "In our tests on 74 crystals, 83 quadrupole couplings of various elements lay typically 10% from the measured ones, and within 25% four times in five, though small ones can be far off."}, "notes": ["The gradients are for atoms at rest. Vzz is the tensor's principal value of largest size. A site's number counts its element's sites in the structure's order.", "Spin–orbit coupling is left out, which can move the gradients at and beside Te. In our tests it moved some heavy elements' by next to nothing, and Bi's in Bi₂Se₃ by over half.", "The remaining notes are on the crystal's structure and ground state.", "r²SCAN puts Cu's and Ag's filled d levels too high, so such a compound's gap is typically 0.6 to 1.1 eV too narrow, and can close."], "caution": "Some of these results are doubtful; see the notes after them.", "structure": {"cell": {"a": 16.04, "b": 4.993, "c": 7.491, "beta": 117.15}, "sites": [["Ag", "8f", 0.0731, 0.2039, 0.6721], ["Ag", "8f", 0.1896, 0.274, 0.2836], ["Te", "4e", 0, 0.2913, 0.25], ["Se", "4c", 0.25, 0.25, 0]], "relaxed_in": "r²SCAN", "starting_structure": "a calculated one from the Alexandria database"}, "values": {"sites": {"Ag1": {"Vzz_1e21_V_per_m2": 4.31, "asymmetry": 0.89, "Vzz_axis": "at 65° to its shortest bond (to Se)"}, "Ag2": {"Vzz_1e21_V_per_m2": 4.43, "asymmetry": 0.88, "Vzz_axis": "at 79° to its shortest bond (to Se)"}, "Te": {"Vzz_1e21_V_per_m2": -11.2, "asymmetry": 0.58}, "Se": {"Vzz_1e21_V_per_m2": -11.9, "asymmetry": 0.69}}}, "ground_state": {"method": "r²SCAN", "program": "dft", "energy_above_hull_meV_per_atom": 49, "magnetic_order": "none"}, "notes_on_the_results": {"notes": ["By Löwdin's projections, Ag1's d orbitals hold 9.91 electrons, and dxy + dx²−y² − (dxz + dyz)/2 − dz² is −0.01, with z along the axis of Vzz; Ag2's d orbitals hold 9.91 electrons, and dxy + dx²−y² − (dxz + dyz)/2 − dz² is −0.01, with z along the axis of Vzz. These counts move charge from anions to cations, so they compare only between sites with like neighbours, and to about 0.03 electron. A positive imbalance makes Vzz more positive, but uneven p orbitals, which aren't counted, often outweigh it.", "At Te and Se, a coarser mesh of k-points may change the gradient by up to a quarter, or by 0.04 × 10²¹ V/m² where it is small.", "Where the asymmetry is near 1, Vzz's sign and axis say little.", "The remaining notes are on the crystal's structure and ground state.", "Another structure of this formula, one from Alexandria in space group Amm2, lies 19 meV per atom below the crystal."]}, "run_times": {"this_property": ["r²SCAN single point with electric field gradients, 2 runs (12 atoms): 13 s (320 k-points) and 32 s (784 k-points) on 16 vCPUs (AMD EPYC).", "r²SCAN single point (12 atoms, 320 k-points): 14 s on 16 vCPUs (AMD EPYC).", "Together these used 16 vCPU-minutes."]}}